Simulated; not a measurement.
{"formula": "SrCo2Ga2", "space_group": "I4/mmm", "property": "relaxed structure and formation energy", "method": {"name": "r²SCAN", "program": "dft", "known_error": "On magnetic metals in our tests, it missed measured formation enthalpies by 0.08 eV per atom and volumes by 2% on average. Its competing phases and elements may have used any of our builds. Put on one zero, their energies agreed within 0.13 meV per atom in nine of ten, but about one magnetic run in fifty ended in another state."}, "notes": ["A learned potential took the relaxation's first steps, and DFT finished it. No distortion of lower symmetry was looked for, except any that an order of spins or orbitals brings, so the crystal may be unstable against one.", "The hull is built from a list of measured and predicted phases of these elements, in the same method. Most of those were relaxed by a learned potential and then loosely by DFT, which in a few left the potential's cell as it was.", "In our tests the cohesive energies of 22 transition metals missed by 0.4 eV per atom on average, and a compound carries its elements' errors in proportion.", "r²SCAN puts the magnetic metals Cr, Fe and Co too low in energy beside many of their compounds, so one that has been made can seem unstable, most of all where that element is among its competing phases. In our tests, the formation energies of CoSb, Co₂P, Zr₂Co, HfCo₂, FeGe, FeSi and Cr₃Si lay about 0.1 to 0.2 eV per atom above measured ones, but those of Pt's alloys with Cr or Fe (CrPt₃, FePt, FePt₃ and Fe₃Pt) lay about as far below.", "r²SCAN can give a metal moments that are too large, or that the real one lacks, and can choose the wrong order."], "caution": "Some of these results are doubtful; see the notes after them.", "values": {"formation_energy_eV_per_atom": -0.158, "energy_above_hull_meV_per_atom": 204, "cohesive_energy_eV_per_atom": 3.54, "band_gap_eV": 0.0, "states_at_fermi_level_per_eV_per_atom": 0.09, "unenhanced_sommerfeld_coefficient_mJ_per_K2_per_mol_of_atoms": 0.21, "density_g_per_cm3": 6.23, "volume_Å3_per_atom": 18.37, "magnetic_order": "antiferromagnetic", "kind_of_order_is_decided_in_this_method": true, "net_moment_μB_per_formula_unit": 0.0, "dimensions_of_bonding": 3, "is_polar": false, "nearest_neighbours_Å": {"Co–Ga": 2.36, "Sr–Co": 3.32}, "neighbours": {"Sr": "8 Co at 3.32 Å and 10 Ga (8 at 3.36 and 2 at 3.59 Å)", "Co": "4 Ga at 2.36 Å, 4 Co at 3.00 Å and 4 Sr at 3.32 Å", "Ga": "4 Co at 2.36 Å, 1 Ga at 3.04 Å and 5 Sr (4 at 3.36 and 1 at 3.59 Å)"}, "lowest_mixture_of_other_formulas": [{"formula": "SrGa2", "space_group": "P6/mmm", "share_of_atoms": 0.6, "formation_energy_eV_per_atom": -0.602, "structure_is_from": "the Materials Project"}, {"formula": "Co", "share_of_atoms": 0.4}], "energy_above_that_mixture_meV_per_atom": 204}, "structure": {"cell": {"a": 4.238, "c": 10.228}, "sites": [["Sr", "2a", 0, 0, 0], ["Co", "4d", 0, 0.5, 0.25], ["Ga", "4e", 0, 0, 0.3513]], "relaxed_in": "r²SCAN", "before_relaxation": {"source": "a calculated one from the Alexandria database", "space_group": "I4/mmm", "cell": {"a": 4.204, "c": 10.339}, "sites": [["Sr", "2a", 0, 0, 0], ["Co", "4d", 0, 0.5, 0.25], ["Ga", "4e", 0, 0, 0.3546]]}}, "notes_on_the_results": {"notes": ["The states at the Fermi level are averaged over about 0.1 eV. Its bands overlap so little that this average may be what gives it most of them, so they and the Sommerfeld coefficient are only rough.", "The formation energy is relative to fcc Sr (ferromagnetic in r²SCAN, unlike the real metal; the moments lower that metal by about 8 meV per Sr atom), ferromagnetic fcc Co (lower in r²SCAN than its usual form) and α-Ga.", "Another structure of this formula, one built by analogy with a form of SrRh₂Ga₂, in space group Fddd, lies 28 meV per atom above the crystal.", "It has no gap, as the valence and conduction bands overlap, by at least 0.18 eV."]}, "run_times": {"relaxation_and_ground_state": ["The learned potential PET-OMat, first guess at the structure, which DFT may not use (5 atoms): 8 s on 4 vCPUs (Intel Xeon).", "r²SCAN single point, 2 runs (5 atoms, spin-polarised): 14 s (128 k-points) and 18 s (432 k-points, light settings) on 4 vCPUs (AMD EPYC).", "r²SCAN relaxation, 2 runs (5 atoms, 400 k-points, spin-polarised): 14 s (6 steps) and 22 s (5 steps) on 4 vCPUs (AMD EPYC).", "r²SCAN relaxation (10 atoms, 192 k-points, spin-polarised, 7 steps): 24 s on 16 vCPUs (AMD EPYC).", "r²SCAN single point, 11 runs: from 6 s (5 atoms, 400 k-points, light settings) to 25 s (5 atoms, 972 k-points, spin-polarised) on 4 vCPUs (AMD EPYC), summing to 2.7 min.", "r²SCAN single point, 2 runs (10 atoms, 256 k-points, spin-polarised, light settings): 10 to 11 s each on 16 vCPUs (AMD EPYC).", "r²SCAN single point with band energies, 2 runs (5 atoms, 972 k-points, spin-polarised): 20 s (bands at 210 k-points) and 27 s (bands at 717 k-points) on 16 vCPUs (AMD EPYC).", "r²SCAN single point with band energies, 2 runs (5 atoms, 972 k-points, spin-polarised): 32 s (bands at 10 k-points) and 34 s (bands at 16 k-points) on 4 vCPUs (AMD EPYC).", "Together these used 45 vCPU-minutes."]}}